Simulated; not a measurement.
{"material": "amorphous Ti₀.₆Ca₀.₄O₁.₁₆N₀.₂₉ on GaN", "family": "amorphous insulators on GaN and silicon carbide", "design": {"channel": "GaN", "host": "Ti", "guest": "Ca", "share": 0.4, "nitrogen": 0.2}, "what": "one periodic stack of amorphous Ti₀.₆Ca₀.₄O₁.₁₆N₀.₂₉ and GaN(0001), with two interfaces", "formula": "Ca19Ga120Ti28H18N136O60", "method": "Quenched from the melt with the learned potential PET-MAD, and partly relaxed in r²SCAN with the channel's inner planes held. The barriers use this stack's line-up, HSE06 edges for the channel, and dielectric-dependent PBE0 edges for the vibrating glass. The channel is two mirrored halves, whose backs are capped with hydrogen and face each other across a gap.", "check_against_measurements": {"summary": "Barriers for holes were compared with 18 photoemission values from three groups, mostly of simple oxides on GaN. A change of insulator within one group's values was 0.63 eV off, against 1.03 eV for predicting no change, but among the metal oxides alone it was hardly better than predicting no change. Barriers for electrons failed the same check (1.6 eV off, no better than no change), and oxynitrides, the interface's own dipole and the other properties are unchecked.", "properties": {"barrier for holes": {"bar": "missed, with an error in a change of 0.63 eV, where 0.5 was allowed and predicting no change gives 1.03", "least_change_taken_as_resolved": "0.65 eV"}}, "failed": {"barrier for electrons": "an error in a change of 1.63 eV, against a bar of 0.50 and 1.60 for predicting no change"}}, "known_limit": "Against 12 measured cases on GaN and SiC, ten of this method's conduction edges were within about 0.8 eV, as often high as low. MgO's was about 3 eV too low, and that of an oxide of Al and Ti 1.5 eV too high. So a change in the barrier for electrons between insulators was no better than predicting none.", "caveats": ["By our own rule, a cell is partly crystallised if its cations' strongest Bragg peak is over half a perfect crystal's. Glassy ones have 0.15 to 0.4 of it, and some lie between.", "The hybrid's gaps of these glasses can miss those of real films by about 2 eV either way. Silica's is 9.9 eV against a measured 8.9 (Afanas'ev and Stesmans, 2000), and MgO's barriers on GaN are 2.3 eV for holes and 0.1 for electrons, against a measured 1.2 and 2.8 (Supardan and colleagues, 2019)."], "against_photoemission": "This very pair wasn't compared. In the check's TiO₂ on GaN, the insulator's conduction edge over the channel's valence edge is 0.53 eV above one group's measured value, and the barrier for holes is 0.34 eV above one group's measured value. Nitrogen moves the valence edge, and this design may miss by another amount.", "quench_ps": 13.8, "partly_crystallised": false, "strongest_bragg_peak_of_the_cations": 0.224, "barriers_ev": {"electrons": 1.198, "holes": -0.255}, "r2scan_gap_at_one_k_point_ev": 1.671, "largest_force_left_ev_angstrom": 0.078, "structure_from_learned_potential": {"lattice_angstrom": [[9.567, 5.524, 0.0], [-9.567, 5.524, 0.0], [0.0, 0.0, 47.086]], "sites_fractional": [["Ga", 0.9977, 0.5041, 0.594], ["Ga", 0.1645, 0.8375, 0.5972], ["Ga", 0.9961, 0.0034, 0.5951], ["Ga", 0.162, 0.3314, 0.5982], ["Ga", 0.331, 0.6711, 0.5973], ["Ga", 0.33, 0.1679, 0.5956], ["Ga", 0.4984, 0.5027, 0.5881], ["Ga", 0.6602, 0.8388, 0.5957], ["Ga", 0.494, 0.0033, 0.5967], ["Ga", 0.6661, 0.3394, 0.5966], ["Ga", 0.8313, 0.6727, 0.5955], ["Ga", 0.8285, 0.1692, 0.5956], ["N", 0.1668, 0.6713, 0.5825], ["N", 0.3303, 0.0014, 0.5815], ["N", 0.1639, 0.1698, 0.5821], ["N", 0.3283, 0.5006, 0.5838], ["N", 0.4941, 0.8366, 0.5821], ["N", 0.4996, 0.3365, 0.5816], ["N", 0.6642, 0.6725, 0.582], ["N", 0.8272, 0.0014, 0.5816], ["N", 0.6615, 0.1697, 0.5823], ["N", 0.83, 0.5052, 0.5814], ["N", 0.9979, 0.837, 0.5826], ["N", 0.9995, 0.3361, 0.5826], ["Ga", 0.1671, 0.6682, 0.541], ["Ga", 0.3331, 0.9995, 0.5408], ["Ga", 0.1664, 0.1672, 0.5409], ["Ga", 0.33, 0.4999, 0.5405], ["Ga", 0.4991, 0.8342, 0.5409], ["Ga", 0.5002, 0.3315, 0.5399], ["Ga", 0.6686, 0.6694, 0.5398], ["Ga", 0.8327, 0.0004, 0.5406], ["Ga", 0.6657, 0.1665, 0.5409], ["Ga", 0.8326, 0.5003, 0.5405], ["Ga", 0.0008, 0.8341, 0.5409], ["Ga", 0.9999, 0.3333, 0.541], ["N", 0.0, 0.5, 0.5271], ["N", 0.1667, 0.8333, 0.5271], ["N", 0.0, 0.0, 0.5271], ["N", 0.1667, 0.3333, 0.5271], ["N", 0.3333, 0.6667, 0.5271], ["N", 0.3333, 0.1667, 0.5271], ["N", 0.5, 0.5, 0.5271], ["N", 0.6667, 0.8333, 0.5271], ["N", 0.5, 0.0, 0.5271], ["N", 0.6667, 0.3333, 0.5271], ["N", 0.8333, 0.6667, 0.5271], ["N", 0.8333, 0.1667, 0.5271], ["Ga", 0.0, 0.5, 0.4856], ["Ga", 0.1667, 0.8333, 0.4856], ["Ga", 0.0, 0.0, 0.4856], ["Ga", 0.1667, 0.3333, 0.4856], ["Ga", 0.3333, 0.6667, 0.4856], ["Ga", 0.3333, 0.1667, 0.4856], ["Ga", 0.5, 0.5, 0.4856], ["Ga", 0.6667, 0.8333, 0.4856], ["Ga", 0.5, 0.0, 0.4856], ["Ga", 0.6667, 0.3333, 0.4856], ["Ga", 0.8333, 0.6667, 0.4856], ["Ga", 0.8333, 0.1667, 0.4856], ["N", 0.1667, 0.6667, 0.472], ["N", 0.3333, 1.0, 0.472], ["N", 0.1667, 0.1667, 0.472], ["N", 0.3333, 0.5, 0.472], ["N", 0.5, 0.8333, 0.472], ["N", 0.5, 0.3333, 0.472], ["N", 0.6667, 0.6667, 0.472], ["N", 0.8333, 1.0, 0.472], ["N", 0.6667, 0.1667, 0.472], ["N", 0.8333, 0.5, 0.472], ["N", 0.0, 0.8333, 0.472], ["N", 1.0, 0.3333, 0.472], ["Ga", 0.1667, 0.6667, 0.4304], ["Ga", 0.3333, 1.0, 0.4304], ["Ga", 0.1667, 0.1667, 0.4304], ["Ga", 0.3333, 0.5, 0.4304], ["Ga", 0.5, 0.8333, 0.4304], ["Ga", 0.5, 0.3333, 0.4304], ["Ga", 0.6667, 0.6667, 0.4304], ["Ga", 0.8333, 1.0, 0.4304], ["Ga", 0.6667, 0.1667, 0.4304], ["Ga", 0.8333, 0.5, 0.4304], ["Ga", 0.0, 0.8333, 0.4304], ["Ga", 1.0, 0.3333, 0.4304], ["N", 0.0, 0.5, 0.4168], ["N", 0.1667, 0.8333, 0.4168], ["N", 0.0, 0.0, 0.4168], ["N", 0.1667, 0.3333, 0.4168], ["N", 0.3333, 0.6667, 0.4168], ["N", 0.3333, 0.1667, 0.4168], ["N", 0.5, 0.5, 0.4168], ["N", 0.6667, 0.8333, 0.4168], ["N", 0.5, 0.0, 0.4168], ["N", 0.6667, 0.3333, 0.4168], ["N", 0.8333, 0.6667, 0.4168], ["N", 0.8333, 0.1667, 0.4168], ["Ga", 0.0, 0.5, 0.3752], ["Ga", 0.1667, 0.8333, 0.3752], ["Ga", 0.0, 0.0, 0.3752], ["Ga", 0.1667, 0.3333, 0.3752], ["Ga", 0.3333, 0.6667, 0.3752], ["Ga", 0.3333, 0.1667, 0.3752], ["Ga", 0.5, 0.5, 0.3752], ["Ga", 0.6667, 0.8333, 0.3752], ["Ga", 0.5, 0.0, 0.3752], ["Ga", 0.6667, 0.3333, 0.3752], ["Ga", 0.8333, 0.6667, 0.3752], ["Ga", 0.8333, 0.1667, 0.3752], ["N", 0.1667, 0.6667, 0.3617], ["N", 0.3333, 1.0, 0.3617], ["N", 0.1667, 0.1667, 0.3617], ["N", 0.3333, 0.5, 0.3617], ["N", 0.5, 0.8333, 0.3617], ["N", 0.5, 0.3333, 0.3617], ["N", 0.6667, 0.6667, 0.3617], ["N", 0.8333, 1.0, 0.3617], ["N", 0.6667, 0.1667, 0.3617], ["N", 0.8333, 0.5, 0.3617], ["N", 0.0, 0.8333, 0.3617], ["N", 1.0, 0.3333, 0.3617], ["H", 0.3333, 1.0, 0.34], ["H", 0.1667, 0.1667, 0.34], ["H", 0.3333, 0.5, 0.34], ["H", 0.5, 0.8333, 0.34], ["H", 0.6667, 0.6667, 0.34], ["H", 0.6667, 0.1667, 0.34], ["H", 0.8333, 0.5, 0.34], ["H", 0.0, 0.8333, 0.34], ["H", 1.0, 0.3333, 0.34], ["Ga", 0.0045, 0.4961, 0.9995], ["Ga", 0.1717, 0.8339, 0.0015], ["Ga", 0.006, 0.9991, 0.9984], ["Ga", 0.1725, 0.3315, 0.9974], ["Ga", 0.3386, 0.6633, 0.9998], ["Ga", 0.3424, 0.1694, 0.0004], ["Ga", 0.5088, 0.4955, 0.9987], ["Ga", 0.6718, 0.8328, 0.0006], ["Ga", 0.5014, 0.9964, 0.0016], ["Ga", 0.6756, 0.3269, 0.9988], ["Ga", 0.8403, 0.6668, 0.0002], ["Ga", 0.8439, 0.1655, 0.004], ["N", 0.1704, 0.6644, 0.0129], ["N", 0.3367, 0.0004, 0.0143], ["N", 0.1716, 0.1649, 0.0127], ["N", 0.3416, 0.4982, 0.0123], ["N", 0.5037, 0.8301, 0.0136], ["N", 0.5113, 0.3321, 0.0139], ["N", 0.672, 0.6659, 0.0129], ["N", 0.8397, 0.996, 0.0143], ["N", 0.6717, 0.1613, 0.014], ["N", 0.8376, 0.4975, 0.0126], ["N", 0.0054, 0.834, 0.014], ["N", 0.0097, 0.3351, 0.0146], ["Ga", 0.1669, 0.666, 0.055], ["Ga", 0.3335, 0.0006, 0.0556], ["Ga", 0.167, 0.1666, 0.0544], ["Ga", 0.3343, 0.4991, 0.0543], ["Ga", 0.5004, 0.8326, 0.0553], ["Ga", 0.5017, 0.3335, 0.055], ["Ga", 0.667, 0.6661, 0.0548], ["Ga", 0.8344, 0.9987, 0.0556], ["Ga", 0.6669, 0.1665, 0.0556], ["Ga", 0.8336, 0.4994, 0.0547], ["Ga", 0.0005, 0.834, 0.0552], ["Ga", 0.0026, 0.3347, 0.0556], ["N", 0.0, 0.5, 0.0688], ["N", 0.1667, 0.8333, 0.0688], ["N", 0.0, 0.0, 0.0688], ["N", 0.1667, 0.3333, 0.0688], ["N", 0.3333, 0.6667, 0.0688], ["N", 0.3333, 0.1667, 0.0688], ["N", 0.5, 0.5, 0.0688], ["N", 0.6667, 0.8333, 0.0688], ["N", 0.5, 0.0, 0.0688], ["N", 0.6667, 0.3333, 0.0688], ["N", 0.8333, 0.6667, 0.0688], ["N", 0.8333, 0.1667, 0.0688], ["Ga", 0.0, 0.5, 0.1103], ["Ga", 0.1667, 0.8333, 0.1103], ["Ga", 0.0, 0.0, 0.1103], ["Ga", 0.1667, 0.3333, 0.1103], ["Ga", 0.3333, 0.6667, 0.1103], ["Ga", 0.3333, 0.1667, 0.1103], ["Ga", 0.5, 0.5, 0.1103], ["Ga", 0.6667, 0.8333, 0.1103], ["Ga", 0.5, 0.0, 0.1103], ["Ga", 0.6667, 0.3333, 0.1103], ["Ga", 0.8333, 0.6667, 0.1103], ["Ga", 0.8333, 0.1667, 0.1103], ["N", 0.1667, 0.6667, 0.1239], ["N", 0.3333, 1.0, 0.1239], ["N", 0.1667, 0.1667, 0.1239], ["N", 0.3333, 0.5, 0.1239], ["N", 0.5, 0.8333, 0.1239], ["N", 0.5, 0.3333, 0.1239], ["N", 0.6667, 0.6667, 0.1239], ["N", 0.8333, 1.0, 0.1239], ["N", 0.6667, 0.1667, 0.1239], ["N", 0.8333, 0.5, 0.1239], ["N", 0.0, 0.8333, 0.1239], ["N", 1.0, 0.3333, 0.1239], ["Ga", 0.1667, 0.6667, 0.1655], ["Ga", 0.3333, 1.0, 0.1655], ["Ga", 0.1667, 0.1667, 0.1655], ["Ga", 0.3333, 0.5, 0.1655], ["Ga", 0.5, 0.8333, 0.1655], ["Ga", 0.5, 0.3333, 0.1655], ["Ga", 0.6667, 0.6667, 0.1655], ["Ga", 0.8333, 1.0, 0.1655], ["Ga", 0.6667, 0.1667, 0.1655], ["Ga", 0.8333, 0.5, 0.1655], ["Ga", 0.0, 0.8333, 0.1655], ["Ga", 1.0, 0.3333, 0.1655], ["N", 0.0, 0.5, 0.1791], ["N", 0.1667, 0.8333, 0.1791], ["N", 0.0, 0.0, 0.1791], ["N", 0.1667, 0.3333, 0.1791], ["N", 0.3333, 0.6667, 0.1791], ["N", 0.3333, 0.1667, 0.1791], ["N", 0.5, 0.5, 0.1791], ["N", 0.6667, 0.8333, 0.1791], ["N", 0.5, 0.0, 0.1791], ["N", 0.6667, 0.3333, 0.1791], ["N", 0.8333, 0.6667, 0.1791], ["N", 0.8333, 0.1667, 0.1791], ["Ga", 0.0, 0.5, 0.2206], ["Ga", 0.1667, 0.8333, 0.2206], ["Ga", 0.0, 0.0, 0.2206], ["Ga", 0.1667, 0.3333, 0.2206], ["Ga", 0.3333, 0.6667, 0.2206], ["Ga", 0.3333, 0.1667, 0.2206], ["Ga", 0.5, 0.5, 0.2206], ["Ga", 0.6667, 0.8333, 0.2206], ["Ga", 0.5, 0.0, 0.2206], ["Ga", 0.6667, 0.3333, 0.2206], ["Ga", 0.8333, 0.6667, 0.2206], ["Ga", 0.8333, 0.1667, 0.2206], ["N", 0.1667, 0.6667, 0.2342], ["N", 0.3333, 1.0, 0.2342], ["N", 0.1667, 0.1667, 0.2342], ["N", 0.3333, 0.5, 0.2342], ["N", 0.5, 0.8333, 0.2342], ["N", 0.5, 0.3333, 0.2342], ["N", 0.6667, 0.6667, 0.2342], ["N", 0.8333, 1.0, 0.2342], ["N", 0.6667, 0.1667, 0.2342], ["N", 0.8333, 0.5, 0.2342], ["N", 0.0, 0.8333, 0.2342], ["N", 1.0, 0.3333, 0.2342], ["H", 0.3333, 1.0, 0.2559], ["H", 0.1667, 0.1667, 0.2559], ["H", 0.3333, 0.5, 0.2559], ["H", 0.5, 0.8333, 0.2559], ["H", 0.6667, 0.6667, 0.2559], ["H", 0.6667, 0.1667, 0.2559], ["H", 0.8333, 0.5, 0.2559], ["H", 0.0, 0.8333, 0.2559], ["H", 1.0, 0.3333, 0.2559], ["N", 0.3432, 0.1703, 0.6344], ["Ti", 0.6699, 0.1844, 0.6502], ["N", 0.6852, 0.2885, 0.9571], ["O", 0.1836, 0.5462, 0.808], ["O", 0.9295, 0.0706, 0.6848], ["O", 0.6825, 0.6181, 0.7601], ["N", 0.4991, 0.1823, 0.9121], ["O", 0.3073, 0.3823, 0.8051], ["O", 0.1499, 0.443, 0.7566], ["O", 0.6853, 0.2082, 0.689], ["O", 0.5887, 0.8792, 0.688], ["O", 0.5294, 0.6504, 0.894], ["O", 0.4984, 0.6966, 0.7875], ["Ca", 0.2056, 0.1772, 0.9334], ["Ti", 0.1115, 0.3329, 0.8042], ["Ti", 0.0179, 0.8747, 0.88], ["O", 0.2599, 0.0548, 0.7526], ["Ti", 0.1554, 0.6177, 0.7734], ["Ti", 0.5598, 0.0753, 0.9311], ["O", 0.2806, 0.7395, 0.7478], ["O", 0.4874, 0.1343, 0.8549], ["Ti", 0.5829, 0.2861, 0.8767], ["O", 0.292, 0.3594, 0.901], ["O", 0.3393, 0.6759, 0.6367], ["Ti", 0.662, 0.7451, 0.7386], ["Ti", 0.9375, 0.0833, 0.8339], ["Ca", 0.3258, 0.9343, 0.877], ["O", 0.9874, 0.4585, 0.9602], ["O", 0.1768, 0.8622, 0.636], ["N", 0.6935, 0.3435, 0.79], ["O", 0.863, 0.279, 0.7369], ["Ca", 0.0617, 0.8927, 0.8099], ["Ca", 0.3717, 0.9476, 0.7783], ["Ti", 0.6284, 0.8645, 0.8026], ["O", 0.4497, 0.9018, 0.9116], ["Ca", 0.1078, 0.0509, 0.7177], ["O", 0.1524, 0.9658, 0.907], ["N", 0.0696, 0.2831, 0.8418], ["Ti", 0.2774, 0.1833, 0.7797], ["O", 0.6276, 0.8253, 0.6344], ["Ca", 0.1977, 0.4817, 0.9278], ["O", 0.3173, 0.7493, 0.8513], ["Ti", 0.9726, 0.1629, 0.6519], ["O", 0.8241, 0.9206, 0.9083], ["Ca", 0.6324, 0.8914, 0.8822], ["O", 0.7801, 0.7721, 0.7102], ["O", 0.491, 0.3917, 0.8587], ["Ti", 0.5455, 0.3254, 0.9431], ["Ca", 0.6732, 0.1838, 0.8243], ["O", 0.8733, 0.6915, 0.9613], ["Ti", 0.8246, 0.3755, 0.7064], ["O", 0.5709, 0.9904, 0.7987], ["Ti", 0.9211, 0.0056, 0.7709], ["Ti", 0.6237, 0.4234, 0.7646], ["O", 0.9776, 0.1313, 0.7391], ["Ti", 0.4257, 0.8148, 0.7179], ["O", 0.879, 0.1691, 0.9648], ["O", 0.1817, 0.3308, 0.9593], ["O", 0.5027, 0.9875, 0.7322], ["N", 0.7149, 0.4034, 0.7326], ["Ca", 0.382, 0.5037, 0.7605], ["Ti", 0.8276, 0.9945, 0.9417], ["O", 0.3289, 0.7908, 0.6854], ["O", 0.731, 0.097, 0.9221], ["Ti", 0.4722, 0.4699, 0.8913], ["Ca", 0.3081, 0.2951, 0.6683], ["O", 0.613, 0.4513, 0.9095], ["Ca", 0.6927, 0.6739, 0.9315], ["O", 0.2957, 0.0893, 0.6885], ["O", 0.9149, 0.2885, 0.7962], ["O", 0.1487, 0.3133, 0.6383], ["O", 0.4644, 0.9734, 0.963], ["O", 0.0371, 0.0122, 0.853], ["Ca", 0.752, 0.0596, 0.7167], ["N", 0.4362, 0.3233, 0.7585], ["O", 0.2978, 0.0912, 0.8091], ["Ti", 0.306, 0.7979, 0.9404], ["O", 0.0196, 0.3827, 0.6944], ["Ca", 0.9571, 0.5691, 0.8944], ["N", 0.6867, 0.3518, 0.6369], ["O", 0.9633, 0.3499, 0.908], ["N", 0.076, 0.7819, 0.8568], ["O", 0.9937, 0.5328, 0.6323], ["Ti", 0.1509, 0.6688, 0.8372], ["Ca", 0.4661, 0.1706, 0.7232], ["Ti", 0.018, 0.8378, 0.9422], ["O", 0.5914, 0.8083, 0.8389], ["O", 0.1666, 0.7609, 0.7992], ["N", 0.822, 0.1719, 0.6361], ["O", 0.972, 0.8829, 0.7596], ["Ca", 0.7966, 0.8386, 0.6637], ["O", 0.7228, 0.9159, 0.7551], ["Ca", 0.8844, 0.6629, 0.7326], ["O", 0.3289, 0.6705, 0.9599], ["Ti", 0.8455, 0.3646, 0.7707], ["Ti", 0.3165, 0.0197, 0.6533], ["N", 0.7674, 0.3357, 0.868], ["Ti", 0.9247, 0.3113, 0.8681], ["Ti", 0.8422, 0.529, 0.6497], ["O", 0.6889, 0.8481, 0.9605], ["O", 0.9119, 0.7384, 0.908], ["O", 0.481, 0.6764, 0.7259], ["Ti", 0.0702, 0.3173, 0.7258], ["O", 0.551, 0.4877, 0.9607], ["N", 0.4946, 0.0071, 0.6394], ["Ti", 0.4861, 0.8378, 0.6549], ["O", 0.8166, 0.6716, 0.635], ["O", 0.3789, 0.1997, 0.9616], ["Ca", 0.2696, 0.2293, 0.8442], ["O", 0.9756, 0.5591, 0.7634], ["Ti", 0.8603, 0.2977, 0.9432], ["Ca", 0.1416, 0.5882, 0.6682], ["O", 0.0439, 0.5045, 0.8579], ["N", 0.8338, 0.9412, 0.8073], ["O", 0.8105, 0.1109, 0.8556], ["N", 0.9956, 0.9851, 0.9568], ["N", 0.0829, 0.1461, 0.7929], ["O", 0.1731, 0.8392, 0.9608], ["N", 0.8999, 0.5516, 0.6868], ["Ca", 0.4023, 0.6033, 0.8301], ["O", 0.2134, 0.3017, 0.7111], ["O", 0.1812, 0.6883, 0.9152], ["O", 0.9693, 0.0143, 0.6333]]}, "structure_after_r2scan": {"lattice_angstrom": [[9.567, 5.524, 0.0], [-9.567, 5.524, 0.0], [0.0, 0.0, 47.086]], "sites_fractional": [["Ga", 0.9966, 0.5033, 0.5946], ["Ga", 0.1632, 0.836, 0.5973], ["Ga", 0.9939, 0.0008, 0.5951], ["Ga", 0.16, 0.3293, 0.5983], ["Ga", 0.3293, 0.6694, 0.5977], ["Ga", 0.3285, 0.1665, 0.596], ["Ga", 0.4974, 0.5013, 0.5887], ["Ga", 0.6579, 0.8367, 0.5962], ["Ga", 0.4927, 0.0014, 0.5972], ["Ga", 0.665, 0.3372, 0.5968], ["Ga", 0.8295, 0.671, 0.5959], ["Ga", 0.8272, 0.1674, 0.5958], ["N", 0.1654, 0.6701, 0.5826], ["N", 0.3293, 0.0003, 0.5817], ["N", 0.1619, 0.1678, 0.5822], ["N", 0.327, 0.499, 0.5839], ["N", 0.4925, 0.835, 0.5823], ["N", 0.4985, 0.3351, 0.5817], ["N", 0.6629, 0.6713, 0.5821], ["N", 0.8255, 0.9995, 0.5817], ["N", 0.6603, 0.1679, 0.5824], ["N", 0.829, 0.504, 0.5817], ["N", 0.9965, 0.8349, 0.5826], ["N", 0.9982, 0.3353, 0.5828], ["Ga", 0.167, 0.6681, 0.5413], ["Ga", 0.3331, 0.9994, 0.541], ["Ga", 0.1661, 0.1669, 0.5411], ["Ga", 0.3298, 0.4997, 0.5408], ["Ga", 0.4989, 0.8342, 0.5412], ["Ga", 0.5002, 0.3315, 0.5401], ["Ga", 0.6684, 0.6693, 0.5401], ["Ga", 0.8323, 0.0001, 0.5408], ["Ga", 0.6654, 0.1662, 0.5411], ["Ga", 0.8326, 0.5003, 0.5407], ["Ga", 0.0005, 0.8339, 0.5411], ["Ga", 0.9998, 0.3333, 0.5412], ["N", 0.0, 0.5, 0.5271], ["N", 0.1667, 0.8333, 0.5271], ["N", 0.0, 0.0, 0.5271], ["N", 0.1667, 0.3333, 0.5271], ["N", 0.3333, 0.6667, 0.5271], ["N", 0.3333, 0.1667, 0.5271], ["N", 0.5, 0.5, 0.5271], ["N", 0.6667, 0.8333, 0.5271], ["N", 0.5, 0.0, 0.5271], ["N", 0.6667, 0.3333, 0.5271], ["N", 0.8333, 0.6667, 0.5271], ["N", 0.8333, 0.1667, 0.5271], ["Ga", 0.0, 0.5, 0.4856], ["Ga", 0.1667, 0.8333, 0.4856], ["Ga", 0.0, 0.0, 0.4856], ["Ga", 0.1667, 0.3333, 0.4856], ["Ga", 0.3333, 0.6667, 0.4856], ["Ga", 0.3333, 0.1667, 0.4856], ["Ga", 0.5, 0.5, 0.4856], ["Ga", 0.6667, 0.8333, 0.4856], ["Ga", 0.5, 0.0, 0.4856], ["Ga", 0.6667, 0.3333, 0.4856], ["Ga", 0.8333, 0.6667, 0.4856], ["Ga", 0.8333, 0.1667, 0.4856], ["N", 0.1667, 0.6667, 0.472], ["N", 0.3333, 1.0, 0.472], ["N", 0.1667, 0.1667, 0.472], ["N", 0.3333, 0.5, 0.472], ["N", 0.5, 0.8333, 0.472], ["N", 0.5, 0.3333, 0.472], ["N", 0.6667, 0.6667, 0.472], ["N", 0.8333, 1.0, 0.472], ["N", 0.6667, 0.1667, 0.472], ["N", 0.8333, 0.5, 0.472], ["N", 0.0, 0.8333, 0.472], ["N", 1.0, 0.3333, 0.472], ["Ga", 0.1667, 0.6667, 0.4304], ["Ga", 0.3333, 1.0, 0.4304], ["Ga", 0.1667, 0.1667, 0.4304], ["Ga", 0.3333, 0.5, 0.4304], ["Ga", 0.5, 0.8333, 0.4304], ["Ga", 0.5, 0.3333, 0.4304], ["Ga", 0.6667, 0.6667, 0.4304], ["Ga", 0.8333, 1.0, 0.4304], ["Ga", 0.6667, 0.1667, 0.4304], ["Ga", 0.8333, 0.5, 0.4304], ["Ga", 0.0, 0.8333, 0.4304], ["Ga", 1.0, 0.3333, 0.4304], ["N", 0.0, 0.5, 0.4168], ["N", 0.1667, 0.8333, 0.4168], ["N", 0.0, 0.0, 0.4168], ["N", 0.1667, 0.3333, 0.4168], ["N", 0.3333, 0.6667, 0.4168], ["N", 0.3333, 0.1667, 0.4168], ["N", 0.5, 0.5, 0.4168], ["N", 0.6667, 0.8333, 0.4168], ["N", 0.5, 0.0, 0.4168], ["N", 0.6667, 0.3333, 0.4168], ["N", 0.8333, 0.6667, 0.4168], ["N", 0.8333, 0.1667, 0.4168], ["Ga", 0.0, 0.5, 0.3752], ["Ga", 0.1667, 0.8333, 0.3752], ["Ga", 0.0, 0.0, 0.3752], ["Ga", 0.1667, 0.3333, 0.3752], ["Ga", 0.3333, 0.6667, 0.3752], ["Ga", 0.3333, 0.1667, 0.3752], ["Ga", 0.5, 0.5, 0.3752], ["Ga", 0.6667, 0.8333, 0.3752], ["Ga", 0.5, 0.0, 0.3752], ["Ga", 0.6667, 0.3333, 0.3752], ["Ga", 0.8333, 0.6667, 0.3752], ["Ga", 0.8333, 0.1667, 0.3752], ["N", 0.1667, 0.6667, 0.3617], ["N", 0.3333, 1.0, 0.3617], ["N", 0.1667, 0.1667, 0.3617], ["N", 0.3333, 0.5, 0.3617], ["N", 0.5, 0.8333, 0.3617], ["N", 0.5, 0.3333, 0.3617], ["N", 0.6667, 0.6667, 0.3617], ["N", 0.8333, 1.0, 0.3617], ["N", 0.6667, 0.1667, 0.3617], ["N", 0.8333, 0.5, 0.3617], ["N", 0.0, 0.8333, 0.3617], ["N", 1.0, 0.3333, 0.3617], ["H", 0.3333, 1.0, 0.34], ["H", 0.1667, 0.1667, 0.34], ["H", 0.3333, 0.5, 0.34], ["H", 0.5, 0.8333, 0.34], ["H", 0.6667, 0.6667, 0.34], ["H", 0.6667, 0.1667, 0.34], ["H", 0.8333, 0.5, 0.34], ["H", 0.0, 0.8333, 0.34], ["H", 1.0, 0.3333, 0.34], ["Ga", 0.002, 0.4953, 0.9994], ["Ga", 0.1703, 0.8342, 0.0015], ["Ga", 0.004, 0.9987, 0.9983], ["Ga", 0.1704, 0.3312, 0.9979], ["Ga", 0.3366, 0.6635, 0.9997], ["Ga", 0.3405, 0.1694, 0.0004], ["Ga", 0.5077, 0.496, 0.9989], ["Ga", 0.6703, 0.8329, 0.0008], ["Ga", 0.4998, 0.9966, 0.0014], ["Ga", 0.6732, 0.3269, 0.9986], ["Ga", 0.839, 0.6666, 0.0002], ["Ga", 0.8424, 0.1659, 0.0038], ["N", 0.1684, 0.6643, 0.0128], ["N", 0.3356, 0.0005, 0.0143], ["N", 0.1701, 0.1645, 0.0129], ["N", 0.3404, 0.4988, 0.0124], ["N", 0.5021, 0.8302, 0.0136], ["N", 0.5095, 0.3319, 0.0141], ["N", 0.6713, 0.6664, 0.0132], ["N", 0.8383, 0.9966, 0.0144], ["N", 0.6703, 0.1612, 0.014], ["N", 0.8359, 0.4972, 0.0127], ["N", 0.0042, 0.8339, 0.0141], ["N", 0.0078, 0.3351, 0.0147], ["Ga", 0.1666, 0.6659, 0.0548], ["Ga", 0.3333, 0.0007, 0.0555], ["Ga", 0.1667, 0.1664, 0.0544], ["Ga", 0.3342, 0.4993, 0.0542], ["Ga", 0.5001, 0.8326, 0.0551], ["Ga", 0.5015, 0.3334, 0.055], ["Ga", 0.667, 0.6661, 0.0547], ["Ga", 0.8344, 0.999, 0.0555], ["Ga", 0.6667, 0.1665, 0.0554], ["Ga", 0.8334, 0.4993, 0.0546], ["Ga", 0.0004, 0.8341, 0.0551], ["Ga", 0.0023, 0.3346, 0.0555], ["N", 0.0, 0.5, 0.0688], ["N", 0.1667, 0.8333, 0.0688], ["N", 0.0, 0.0, 0.0688], ["N", 0.1667, 0.3333, 0.0688], ["N", 0.3333, 0.6667, 0.0688], ["N", 0.3333, 0.1667, 0.0688], ["N", 0.5, 0.5, 0.0688], ["N", 0.6667, 0.8333, 0.0688], ["N", 0.5, 0.0, 0.0688], ["N", 0.6667, 0.3333, 0.0688], ["N", 0.8333, 0.6667, 0.0688], ["N", 0.8333, 0.1667, 0.0688], ["Ga", 0.0, 0.5, 0.1103], ["Ga", 0.1667, 0.8333, 0.1103], ["Ga", 0.0, 0.0, 0.1103], ["Ga", 0.1667, 0.3333, 0.1103], ["Ga", 0.3333, 0.6667, 0.1103], ["Ga", 0.3333, 0.1667, 0.1103], ["Ga", 0.5, 0.5, 0.1103], ["Ga", 0.6667, 0.8333, 0.1103], ["Ga", 0.5, 0.0, 0.1103], ["Ga", 0.6667, 0.3333, 0.1103], ["Ga", 0.8333, 0.6667, 0.1103], ["Ga", 0.8333, 0.1667, 0.1103], ["N", 0.1667, 0.6667, 0.1239], ["N", 0.3333, 1.0, 0.1239], ["N", 0.1667, 0.1667, 0.1239], ["N", 0.3333, 0.5, 0.1239], ["N", 0.5, 0.8333, 0.1239], ["N", 0.5, 0.3333, 0.1239], ["N", 0.6667, 0.6667, 0.1239], ["N", 0.8333, 1.0, 0.1239], ["N", 0.6667, 0.1667, 0.1239], ["N", 0.8333, 0.5, 0.1239], ["N", 0.0, 0.8333, 0.1239], ["N", 1.0, 0.3333, 0.1239], ["Ga", 0.1667, 0.6667, 0.1655], ["Ga", 0.3333, 1.0, 0.1655], ["Ga", 0.1667, 0.1667, 0.1655], ["Ga", 0.3333, 0.5, 0.1655], ["Ga", 0.5, 0.8333, 0.1655], ["Ga", 0.5, 0.3333, 0.1655], ["Ga", 0.6667, 0.6667, 0.1655], ["Ga", 0.8333, 1.0, 0.1655], ["Ga", 0.6667, 0.1667, 0.1655], ["Ga", 0.8333, 0.5, 0.1655], ["Ga", 0.0, 0.8333, 0.1655], ["Ga", 1.0, 0.3333, 0.1655], ["N", 0.0, 0.5, 0.1791], ["N", 0.1667, 0.8333, 0.1791], ["N", 0.0, 0.0, 0.1791], ["N", 0.1667, 0.3333, 0.1791], ["N", 0.3333, 0.6667, 0.1791], ["N", 0.3333, 0.1667, 0.1791], ["N", 0.5, 0.5, 0.1791], ["N", 0.6667, 0.8333, 0.1791], ["N", 0.5, 0.0, 0.1791], ["N", 0.6667, 0.3333, 0.1791], ["N", 0.8333, 0.6667, 0.1791], ["N", 0.8333, 0.1667, 0.1791], ["Ga", 0.0, 0.5, 0.2206], ["Ga", 0.1667, 0.8333, 0.2206], ["Ga", 0.0, 0.0, 0.2206], ["Ga", 0.1667, 0.3333, 0.2206], ["Ga", 0.3333, 0.6667, 0.2206], ["Ga", 0.3333, 0.1667, 0.2206], ["Ga", 0.5, 0.5, 0.2206], ["Ga", 0.6667, 0.8333, 0.2206], ["Ga", 0.5, 0.0, 0.2206], ["Ga", 0.6667, 0.3333, 0.2206], ["Ga", 0.8333, 0.6667, 0.2206], ["Ga", 0.8333, 0.1667, 0.2206], ["N", 0.1667, 0.6667, 0.2342], ["N", 0.3333, 1.0, 0.2342], ["N", 0.1667, 0.1667, 0.2342], ["N", 0.3333, 0.5, 0.2342], ["N", 0.5, 0.8333, 0.2342], ["N", 0.5, 0.3333, 0.2342], ["N", 0.6667, 0.6667, 0.2342], ["N", 0.8333, 1.0, 0.2342], ["N", 0.6667, 0.1667, 0.2342], ["N", 0.8333, 0.5, 0.2342], ["N", 0.0, 0.8333, 0.2342], ["N", 1.0, 0.3333, 0.2342], ["H", 0.3333, 1.0, 0.2559], ["H", 0.1667, 0.1667, 0.2559], ["H", 0.3333, 0.5, 0.2559], ["H", 0.5, 0.8333, 0.2559], ["H", 0.6667, 0.6667, 0.2559], ["H", 0.6667, 0.1667, 0.2559], ["H", 0.8333, 0.5, 0.2559], ["H", 0.0, 0.8333, 0.2559], ["H", 1.0, 0.3333, 0.2559], ["N", 0.3407, 0.1712, 0.6347], ["Ti", 0.6674, 0.1801, 0.6509], ["N", 0.6791, 0.2883, 0.9574], ["O", 0.1787, 0.5421, 0.8089], ["O", 0.9237, 0.0671, 0.6846], ["O", 0.6716, 0.6101, 0.7599], ["N", 0.4962, 0.1858, 0.9121], ["O", 0.2977, 0.3735, 0.8051], ["O", 0.1459, 0.4353, 0.758], ["O", 0.6846, 0.2035, 0.6894], ["O", 0.5842, 0.8747, 0.6884], ["O", 0.5219, 0.6574, 0.8981], ["O", 0.4898, 0.6897, 0.7893], ["Ca", 0.1993, 0.176, 0.9332], ["Ti", 0.106, 0.3286, 0.8053], ["Ti", 0.0097, 0.8721, 0.8802], ["O", 0.2492, 0.0485, 0.7509], ["Ti", 0.15, 0.6115, 0.774], ["Ti", 0.5529, 0.0743, 0.9309], ["O", 0.276, 0.7325, 0.7483], ["O", 0.4634, 0.1521, 0.8548], ["Ti", 0.5762, 0.2984, 0.8773], ["O", 0.2851, 0.3634, 0.9035], ["O", 0.3333, 0.6725, 0.6369], ["Ti", 0.6585, 0.7419, 0.7387], ["Ti", 0.9317, 0.0818, 0.8338], ["Ca", 0.3185, 0.9377, 0.8763], ["O", 0.9801, 0.454, 0.9605], ["O", 0.1752, 0.8599, 0.636], ["N", 0.692, 0.3456, 0.7916], ["O", 0.8585, 0.2728, 0.7377], ["Ca", 0.0503, 0.8847, 0.8104], ["Ca", 0.3602, 0.9407, 0.7778], ["Ti", 0.6157, 0.8582, 0.8045], ["O", 0.4398, 0.9034, 0.9111], ["Ca", 0.0946, 0.04, 0.717], ["O", 0.1469, 0.963, 0.907], ["N", 0.0639, 0.2831, 0.8431], ["Ti", 0.2634, 0.1718, 0.7786], ["O", 0.6216, 0.821, 0.6347], ["Ca", 0.1876, 0.4795, 0.9291], ["O", 0.3081, 0.7486, 0.8523], ["Ti", 0.9685, 0.1554, 0.6515], ["O", 0.8195, 0.9204, 0.9087], ["Ca", 0.6259, 0.8904, 0.8829], ["O", 0.7799, 0.7702, 0.7105], ["O", 0.4801, 0.4138, 0.8584], ["Ti", 0.5389, 0.3244, 0.9429], ["Ca", 0.6568, 0.1794, 0.8254], ["O", 0.8716, 0.6909, 0.9615], ["Ti", 0.8198, 0.37, 0.7075], ["O", 0.553, 0.9815, 0.8011], ["Ti", 0.9107, 0.9978, 0.7718], ["Ti", 0.6172, 0.4171, 0.7654], ["O", 0.9697, 0.1221, 0.7394], ["Ti", 0.4202, 0.8096, 0.7186], ["O", 0.8725, 0.168, 0.9647], ["O", 0.1751, 0.3276, 0.96], ["O", 0.4948, 0.9827, 0.7326], ["N", 0.7069, 0.3946, 0.7333], ["Ca", 0.3791, 0.4994, 0.7616], ["Ti", 0.8235, 0.9941, 0.942], ["O", 0.3243, 0.7863, 0.6857], ["O", 0.7238, 0.0951, 0.9223], ["Ti", 0.4614, 0.4777, 0.8925], ["Ca", 0.3008, 0.2907, 0.6692], ["O", 0.6018, 0.4512, 0.9092], ["Ca", 0.6901, 0.6738, 0.9321], ["O", 0.2884, 0.0833, 0.6881], ["O", 0.9062, 0.2814, 0.7976], ["O", 0.1446, 0.3078, 0.6383], ["O", 0.4607, 0.9726, 0.963], ["O", 0.0273, 0.0067, 0.853], ["Ca", 0.7464, 0.0545, 0.7175], ["N", 0.4292, 0.3134, 0.7601], ["O", 0.2854, 0.0771, 0.8073], ["Ti", 0.299, 0.7968, 0.9401], ["O", 0.018, 0.3859, 0.6966], ["Ca", 0.9493, 0.5683, 0.8935], ["N", 0.6839, 0.3459, 0.6371], ["O", 0.956, 0.3468, 0.9078], ["N", 0.0678, 0.7776, 0.8575], ["O", 0.9905, 0.5301, 0.6328], ["Ti", 0.1443, 0.6658, 0.8371], ["Ca", 0.456, 0.1654, 0.7237], ["Ti", 0.015, 0.837, 0.9419], ["O", 0.5817, 0.7989, 0.8407], ["O", 0.1578, 0.7547, 0.7995], ["N", 0.8182, 0.1664, 0.636], ["O", 0.9607, 0.8727, 0.7619], ["Ca", 0.7889, 0.8344, 0.6644], ["O", 0.7136, 0.9099, 0.7556], ["Ca", 0.878, 0.6565, 0.7336], ["O", 0.3226, 0.67, 0.9601], ["Ti", 0.8395, 0.3571, 0.7719], ["Ti", 0.3132, 0.0185, 0.6531], ["N", 0.7537, 0.3328, 0.869], ["Ti", 0.9183, 0.3087, 0.8676], ["Ti", 0.8375, 0.5256, 0.6499], ["O", 0.6862, 0.8476, 0.9611], ["O", 0.9044, 0.736, 0.9083], ["O", 0.4768, 0.6726, 0.7266], ["Ti", 0.0642, 0.3113, 0.7271], ["O", 0.5496, 0.4883, 0.9612], ["N", 0.4922, 0.0054, 0.6395], ["Ti", 0.4798, 0.8338, 0.6556], ["O", 0.8103, 0.6678, 0.6353], ["O", 0.3729, 0.1997, 0.9617], ["Ca", 0.278, 0.2239, 0.8426], ["O", 0.9702, 0.5502, 0.7635], ["Ti", 0.8525, 0.2956, 0.9426], ["Ca", 0.1356, 0.5849, 0.6691], ["O", 0.0314, 0.5008, 0.8576], ["N", 0.8207, 0.9388, 0.8081], ["O", 0.8031, 0.1117, 0.8556], ["N", 0.9918, 0.9833, 0.957], ["N", 0.0709, 0.1382, 0.7943], ["O", 0.1704, 0.8411, 0.9611], ["N", 0.8904, 0.5445, 0.687], ["Ca", 0.3955, 0.5922, 0.8314], ["O", 0.2049, 0.2912, 0.7118], ["O", 0.1696, 0.6839, 0.9162], ["O", 0.9641, 0.0063, 0.6334]]}, "definitions": "The barrier for holes is the channel's valence edge less the insulator's, and that for electrons is the insulator's conduction edge less the channel's. By our own rule, the glass's valence edge passes over one filled level for every 20 anions, which in oxides usually puts it 0.2 to 0.7 eV under the highest, and with nitrogen can put it further. Its conduction edge passes over up to as many empty levels that are spread over fewer than ten atoms.", "run_times": ["r²SCAN and HSE06 on the channel's crystal (4 atoms): 11 s on 16 vCPUs (Intel Xeon).", "melt, quench and vibrations of the glass with PET-MAD, 6 runs (110 atoms): 2,108 to 2,234 s each on 4 vCPUs (AMD EPYC).", "r²SCAN relaxation of the glass in the DFT code, 6 runs (110 atoms): 172 to 1,082 s each on 16 vCPUs (AMD EPYC, Intel Xeon).", "levels of the glass in the DFT code, once with HSE06 and twice with dielectric-dependent PBE0, 6 runs (110 atoms): 370 to 773 s each on 16 vCPUs (AMD EPYC, Intel Xeon).", "melt and quench of the insulator on the channel with PET-MAD, 10 runs (291 atoms): 683 to 1,849 s each on 16 vCPUs (AMD EPYC, Intel Xeon).", "r²SCAN relaxation of the stack in the DFT code, 10 runs (381 atoms): 472 to 1,217 s each on 16 vCPUs (AMD EPYC, Intel Xeon)."]}